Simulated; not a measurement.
{"formula": "YMgIn", "space_group": "P-62m", "property": "phonon-limited electrical resistivity", "method": {"name": "Harmonic phonons and their coupling to the electrons by linear response in r²SCAN, without spin–orbit coupling, and then the Boltzmann equation, whose result our own script scales to the converged plasma energy", "program": "dft", "known_error": "In our tests it gave 0.35 to 1.6 times the measured resistivities of 37 compounds, and typically 0.85 times."}, "notes": ["The mesh of phonons stands for a supercell 14 Å wide. The electrons' smearing of 0.4 eV, with which the phonons were calculated, can hide a weak charge-density wave. For the sums over the Fermi surface, the phonons and their coupling were interpolated onto a much denser mesh.", "The resistivity that is given without an axis is the inverse of the conductivity's mean over directions, the mean free path is a mean too, and the plasma energy a root mean square.", "In our tests on 20 superconductors, λ in r²SCAN was typically 1.5 times the value inferred from experiment."], "caution": "Some of these results are doubtful; see the notes after them.", "values": {"resistivity_300K_microohm_cm": 36, "resistivity_by_axis_300K_microohm_cm": {"a": 60, "c": 20}, "resistivity_rise_300K_percent_per_K": 0.35, "resistivity_77K_microohm_cm": 6.4, "resistivity_of_8nm_wire_along_best_of_three_axes_300K_microohm_cm": 45, "current_weighted_mean_free_path_300K_nm": 26, "drude_lifetime_300K_fs": 47, "electronic_thermal_conductivity_by_wiedemann_franz_300K_W_per_m_K": 20, "plasma_energy_eV": 1.7, "plasma_energy_by_axis_eV": {"a": 1.3, "c": 2.3}, "root_mean_square_fermi_speed_1e6_m_per_s": 0.47, "states_of_both_spins_at_fermi_level_per_eV_per_atom": 0.13, "electron_phonon_coupling_lambda": 0.08, "transport_electron_phonon_coupling": 0.09, "phonon_energy_below_which_half_of_the_transport_coupling_lies_meV": 16, "phonon_energy_below_which_half_of_the_resistivity_at_77K_lies_meV": 14}, "structure": {"cell": {"a": 7.523, "c": 4.666}, "sites": [["Y", "3f", 0.4341, 0, 0], ["Mg", "3g", 0.7587, 0, 0.5], ["In", "1a", 0, 0, 0], ["In", "2d", "1/3", "2/3", 0.5]], "relaxed_in": "r²SCAN", "starting_structure": "a calculated one from the Materials Project"}, "ground_state": {"method": "r²SCAN", "program": "dft", "energy_above_hull_meV_per_atom": 0, "magnetic_order": "none"}, "notes_on_the_results": {"notes": ["In μΩ cm, the resistivity is 1207 times the transport coupling, λ_tr, over the square of the plasma energy in eV, times 0.97 for how fully 300 K excites the phonons, and times 0.99 for the rest: the current favours the states that scatter least, and the bands change within kT of the Fermi level. The rise with temperature and the value at 77 K are by Ziman's formula, which at 77 K lay 10 to 80% above the full Boltzmann equation in our tests.", "The wire is a square one along c, the best of three directions at right angles, whose walls scatter every electron diffusely. Wires in other directions may differ: in our two tests on cubic metals, they gave up to 7% more in NiAl, and about twice as much in ReO₃.", "The mean free path isn't scaled to the converged plasma energy, and its convergence with the mesh for the Fermi surface wasn't checked. With an eighth of the points on the mesh for the Fermi surface, the resistivity comes out 6% lower, and changes by up to 6% along single directions, and the wire's differs by 2%. That is usually mostly the coarser mesh's own error, and no error bar. The full mesh's density of states is within 3% of the converged one. The phonons' own mesh wasn't refined. At q = (0, 0, 0.5) and q = (0.5, 0, 0.5) in the reciprocal axes of the cell that is given, where a distortion would double the primitive cell, the phonons are merely interpolated, so an instability there could be missed."]}, "run_times": {"this_property": ["r²SCAN single point, 2 runs (9 atoms): 7 s (45 k-points) and 19 s (539 k-points) on 4 vCPUs (AMD EPYC).", "r²SCAN relaxation (9 atoms, 200 k-points, 2 steps): 14 s on 4 vCPUs (AMD EPYC).", "r²SCAN DFPT electron–phonon coupling with its ground state, Boltzmann resistivity and Eliashberg equations (9 atoms, 96 k-points, 12-point q-mesh, 2,592-point fine k- and q-mesh): 17 min on 60 vCPUs (Intel Xeon).", "Together these used 18 vCPU-hours."]}}